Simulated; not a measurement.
{"property": "adsorption energy", "adsorbate": "AcOH", "adsorbate_name": "acetic acid", "adsorbate_formula": "C2H4O2", "surface": "bare α-MoO₃(010)", "series": ["Adsorption of the carboxylic acids, RCOOH, on bare α-MoO₃(010), changing the group R", "Adsorption of AcOH on bare oxides, changing the oxide"], "definition": "The energy of the slab with one adsorbate, less those of the relaxed clean slab and the free adsorbate, so that a negative one means binding. It has no zero-point, thermal or spin–orbit term.", "method": "Plane-wave PAW DFT, with a dipole correction and Gaussian smearing of 0.01 eV, extrapolated to none. r²SCAN+rVV10 relaxed the slabs at a cutoff of 570 eV with a shifted 2×2 mesh. rev-vdW-DF2, RPBE-D3, HSE06-D3 and ωB97M-V are self-consistent single points on those structures, at 510 eV (570 for ωB97M-V). D3 is the dftd3 library's, with zero damping for RPBE and Becke–Johnson damping for HSE06. The free adsorbate is in a box, at Γ. The DFT code's cutoffs are the middle of a smooth edge, and its single points have its search for lower electronic states. The slab's runs have no spin, and that with the adsorbate was tested for a magnetic state.", "slab": "The slab was cut from the bulk crystal, with one double layer of octahedra, of which the lower Mo and two in three of their O are held. Its cell has 54 O and 18 Mo, and one adsorbate on one side, which is 0.77 per nm².", "search": "The learned potential PET-MAD with D3 and another learned potential proposed poses from 240 starts and 48 further moves. DFT took a few steps in 10 trials, and went on to relax 4. The search was for the whole molecule, and didn't look for its reactions, whose products may lie much lower. Starts were put in contact, so a barrier may lie between the gas and a structure here.", "known_errors": "Against 25 measured energies of small molecules on bare MgO, TiO₂ and ZnO, r²SCAN+rVV10 passed our check. It missed them by 0.12 eV on average (20% of their mean), always binding too strongly, and changes between like cases by 0.08 eV (23%). The other methods' errors in the energies were 9% in rev-vdW-DF2, 17% in RPBE-D3, 24% in HSE06-D3 and 19% in ωB97M-V. In 76 adsorptions of molecules on silicon and, less often, its oxide and nitride, mostly weak ones, the mean differences from our values corrected to CCSD(T) were 8% (0.05 eV) for r²SCAN+rVV10, 10% for rev-vdW-DF2, 12% for ωB97M-V, 15% for RPBE-D3 and 17% for HSE06-D3. In 70 random cases, two searches that were at least as thorough as this one differed by over 0.05 eV in five (by up to 1.2 eV, or about 50%), and in a sixth only one of them found a minimum with the molecule whole. So a lower structure is missed in a few per cent or more. In 25 cases, 1.3 to 2 times the area moved the energy by 0.02 eV on average (1%), and 0.19 at most. In 27 cases on nine crystalline faces, a slab half as thick again moved it by 0.01 eV on average (1%) and 0.08 at most, but on rutile TiO₂(110) the thickness moved it by up to 0.3 eV (12%).", "notes": ["The face's indices are those of the setting Pbnm. The slab is one sheet, which is too thin for a step that removes Mo."], "adsorption_energy_eV": {"r²SCAN+rVV10": -0.56, "rev-vdW-DF2": -0.41, "RPBE-D3": -0.35, "HSE06-D3": -0.44, "ωB97M-V": -0.52}, "agreement": "The 5 functionals agree on the sign. They span 0.21 eV, or 38% of r²SCAN+rVV10's value.", "log10_of_the_desorption_rate_per_s": {"about": "Only an estimate, which takes the binding energy for the barrier. Its prefactor of 1e16 per second is assumed, and could be off by two or three powers of ten. Each 0.1 eV of error in the energy is about another, and r²SCAN+rVV10 mostly binds too strongly, so the true rate is probably higher, and may lie outside the range. A reaction may come first.", "150 °C": {"r²SCAN+rVV10": 9, "range_over_the_functionals": [9, 12]}, "300 °C": {"r²SCAN+rVV10": 11, "range_over_the_functionals": [11, 13]}}, "in_r²SCAN+rVV10": {"geometry": {"about": "A bond here is a distance within 0.4 Å of the sum of two covalent radii, or 0.3 Å with H.", "binding": "No atom of it is within bonding distance of the surface. It donates 1 hydrogen bond.", "hydrogen_bonds_ang": [{"adsorbate O–H···O": 1.92}], "height_of_its_lowest_O_over_the_outermost_O_ang": 0.42, "its_most_changed_bonds_free_and_adsorbed_ang": {"C–O": [[1.356, 1.336], [1.203, 1.216]], "O–H": [[0.968, 0.974]], "C–C": [[1.496, 1.494]]}, "largest_move_in_the_slab_but_for_H_ang": {"O": 0.2}, "shortest_distance_to_its_periodic_images_ang": 8.22}, "parts_of_the_energy_eV": {"straining_the_slab": 0.08, "straining_the_adsorbate": 0.03, "joining_the_two_in_those_shapes": -0.67}, "rVV10's_term_within_the_whole_eV": -0.24, "bader_charges_e": {"net_on_the_adsorbate's_atoms": 0.02, "at_its_closest_bonds_before_and_after": {"adsorbate H (which had bonds to 1 O)": [0.59, 0.62], "surface O (which had bonds to 1 Mo)": [-0.71, -0.77]}}, "dipole_of_the_free_adsorbate_debye": 1.77, "shift_of_the_vacuum_level_on_adsorption_eV": -0.43, "structure": {"about": "In Å, from the slab's nearest atom, with z along the outward normal.", "cell_ang": [[11.036, 0.0, 0.0], [0.0, 11.71, 0.0], [0.0, 0.0, 27.0]], "adsorbate": ["C 2.32 -3.30 2.48", "C 1.78 -2.21 1.61", "O 1.94 -2.14 0.40", "O 1.09 -1.29 2.29", "H 2.05 -4.26 2.05", "H 1.94 -3.22 3.50", "H 3.40 -3.24 2.48", "H 0.74 -0.66 1.64"], "nearest_atoms_of_the_slab": ["O 0.00 0.00 0.00", "O 3.95 -4.08 -0.03", "O -0.05 -4.07 -0.01", "O 3.84 -0.03 0.01", "O 3.80 -2.10 -1.85", "O 0.05 -2.10 -1.85", "O 1.92 -0.24 -2.16", "O 1.93 -4.13 -2.16", "Mo 3.79 -3.84 -1.66", "Mo 0.08 -3.83 -1.66", "Mo 0.08 0.07 -1.67", "Mo 3.77 0.06 -1.65"]}}, "orbital_levels_from_the_vacuum_eV": {"about": "A thin slab's edges differ from a thick crystal's, and may be those of either face. An empty level within 1.2 eV of the vacuum is left out.", "r²SCAN+rVV10": {"clean_slab_over_the_whole_zone": {"highest_filled": -8.9, "lowest_empty": -6.58}, "free_adsorbate": {"highest_filled": -6.82}, "clean_slab_on_the_mesh": {"highest_filled": -9.01, "lowest_empty": -6.4}, "with_the_adsorbate_on_the_mesh": {"highest_filled": -7.22, "lowest_empty": -5.96, "shares_of_those_on_the_adsorbate": [0.95, 0.0]}}, "HSE06": {"clean_slab_over_the_whole_zone": {"highest_filled": -9.62, "lowest_empty": -6.35}, "free_adsorbate": {"highest_filled": -7.8}, "clean_slab_on_the_mesh": {"highest_filled": -9.74, "lowest_empty": -6.15}, "with_the_adsorbate_on_the_mesh": {"highest_filled": -8.11, "lowest_empty": -5.72, "shares_of_those_on_the_adsorbate": [0.95, 0.0]}}}, "runs_below": "They are those on the slab with its adsorbate, and any that ran out of memory. The references' had like inputs, and are left out with their warnings. The first steps were stopped after six on purpose, which the DFT code can call a failure.", "run_times": ["relaxations with a learned potential, and not DFT (80 atoms): 11 s on one shared H100.", "search for poses with the learned potential PET-MAD-S 1.6.0 and D3 (80 atoms): 1,327 s on 16 vCPUs (AMD EPYC).", "r²SCAN+rVV10 first steps from several poses in the DFT code, 3 runs (80 atoms): 590 to 1,130 s each on 8 vCPUs (Intel Xeon).", "r²SCAN+rVV10 relaxation, 4 runs (80 atoms): 93 to 466 s each on 8 vCPUs (AMD EPYC, Intel Xeon).", "r²SCAN+rVV10 single point, 2 runs (80 atoms): 811 to 1,205 s each on 8 vCPUs (Intel Xeon).", "rev-vdW-DF2 and RPBE single points (80 atoms): 217 s on 8 vCPUs (Intel Xeon).", "HSE06 single point (80 atoms): 1,938 s on 8 vCPUs (Intel Xeon).", "run in the DFT code that needed more memory: 1,598 s on 8 vCPUs (Intel Xeon).", "ωB97M-V single point (80 atoms): 1,388 s on 16 vCPUs (AMD EPYC)."]}